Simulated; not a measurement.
{"formula": "Ba2YAlSe5", "space_group": "P-1", "property": "point defect", "of": {"defect": "Se vacancy", "site": ["Se", "2i", 0.008, 0.7582, 0.5057]}, "method": {"name": "HSE06 supercell at one k-point, with the atoms held where r²SCAN+rVV10 left them after a search in PBEsol, and corrected for its size", "program": "VASP 6.6.1, with our DFT code for the band gap and the permittivities, and pydefect 0.10.1 for the correction", "known_error": "Seven anion vacancies' levels were 0.5 eV from measured ones on average."}, "notes": ["Only the nearest neighbours are listed, so longer bonds may be left out.", "The remaining notes are on the crystal's structure and ground state.", "The gap in r²SCAN+rVV10 is typically 20 to 30% too narrow, by our tests."], "caution": "Some of these results are doubtful; see the notes after them.", "structure": {"cell": {"a": 7.293, "b": 8.683, "c": 9.424, "alpha": 103.57, "beta": 102.9, "gamma": 107.46}, "sites": [["Ba", "2i", 0.1308, 0.4759, 0.2893], ["Ba", "2i", 0.1627, 0.991, 0.2951], ["Y", "2i", 0.4977, 0.2295, 0.998], ["Al", "2i", 0.3044, 0.3717, 0.6899], ["Se", "2i", 0.008, 0.7582, 0.5057], ["Se", "2i", 0.2037, 0.9108, 0.9453], ["Se", "2i", 0.2117, 0.4076, 0.9252], ["Se", "2i", 0.4815, 0.6499, 0.6876], ["Se", "2i", 0.488, 0.1866, 0.6852]], "relaxed_in": "r²SCAN+rVV10", "starting_structure": "a guess, made by putting other elements into another crystal's structure, and relaxing or resizing it with learned potentials"}, "values": {"host_band_gap_eV": 2.53, "stable_charges": [2, 0], "further_charges_may_be_stable": true, "transition_levels": [{"charges": "+2/0", "above_valence_band_eV": 1.47, "below_conduction_band_eV": 1.06}]}, "ground_state": {"method": "r²SCAN+rVV10", "program": "our DFT code", "energy_above_hull_meV_per_atom": 0, "magnetic_order": "none"}, "notes_on_the_results": {"notes": ["Charges from +2 to 0 were calculated, in a supercell of 54 atoms whose images lie 10.6 Å apart. There, at one mean-value k-point, away from Γ, VASP relaxed eight defect structures with PBEsol, and then, with r²SCAN+rVV10, the best at each charge that the defect held. A relaxation stops, often at its first step in the second functional, once it is predicted to gain under 4 meV more in the first or 8 meV in the second, and that gain is counted. One that runs out of steps may have up to 50 meV left. The size correction (after Kumagai and Oba) uses a static permittivity of 11.5 to 12.5 by axis. Of three sites it is on the one that is lowest at a charge of +2, by 0.14 and 0.40 eV in PBEsol. Its other charges were started only there, and on another site its levels may differ. Of the five sites that Se has, only three were calculated.", "VASP then ran HSE06 on three of the defect's structures and on the perfect cell, with the atoms held. Those are the states that were stable in r²SCAN or might become so, and the hybrid hasn't tested any other charge. The valence-band top is the perfect cell's highest level, moved by r²SCAN's step from its k-point to the true top, and the gap of 2.5 eV is HSE06's by our DFT code.", "As the Fermi level rises through the gap, the defect's charge goes from +2 to 0. (+2/0) lies 1.47 eV above the valence-band top and 1.06 eV below the conduction-band bottom. It takes more than one electron at once, but there the charge +1 lies 0.05 eV higher, so near that a negative U isn't shown. No negative state was found to be stable in the gap.", "Counting from the valence-band top, the study from r²SCAN+rVV10's energies, in the same gap, has (+2/+1) at 1.28 eV; (+1/0) at 1.41 eV.", "At a charge of +2, one Al atom nearby moves 1.0 Å away from the site, and then has 4 Se at 2.31 to 2.67 Å. At a charge of 0, its nearest Al (at first 2.34 Å away) moves about 0.4 Å inwards.", "No run was made at a negative charge, since the search stops where PBEsol shows no level of the defect's own for more electrons, so such a state isn't ruled out.", "HSE06 often makes so wide a gap too narrow, by a few tenths of an eV or, in the widest, by over 2 eV, so levels may lie further from one edge or both than is given, and one just inside the true gap may be missed."]}, "run_times": {"this_property": ["Our DFT code, r²SCAN single point (18 atoms, 24 k-points): 19 s on 4 vCPUs (AMD EPYC).", "Our DFT code, r²SCAN single point (18 atoms, 80 k-points): 17 s on 16 vCPUs (AMD EPYC).", "Our DFT code, r²SCAN single point with band energies, 3 runs (18 atoms, 24 k-points): from 10 s (bands at 14 k-points) to 22 s (bands at 93 k-points) on 16 vCPUs (AMD EPYC), summing to 44 s.", "Our DFT code, HSE06 single point with band energies (18 atoms, 24 k-points, bands at 1 k-point): 3.9 min on 32 vCPUs (Intel Xeon).", "Our DFT code, r²SCAN single point with band energies (18 atoms, 36 k-points, bands at 4 k-points): 8 s on 16 vCPUs (AMD EPYC).", "Our DFT code, r²SCAN DFPT Γ-point phonons, permittivity and Born charges with their ground state (18 atoms, 36 k-points, further k-points of its own for the field's response): 94 s on 16 vCPUs (AMD EPYC).", "pydefect, finite-size charge corrections, 10 runs: 2 to 3 s each on 4 vCPUs, summing to 22 s.", "Its runs, timed or not, include those on the perfect crystal, and the semilocal search for the defect's structures."]}}